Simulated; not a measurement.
{"formula": "Cr3Ir", "space_group": "Pm-3n", "property": "pair of antisites", "of": {"defect": "Cr and Ir on each other's sites", "charge": 0}, "method": {"name": "r²SCAN supercell, relaxed in a fixed cell", "program": "dft", "known_error": "It wasn't checked against measurement; in seven tests a larger cell changed it by up to 0.34 eV, and may change it by more where the two atoms aren't neighbours or leave their sites."}, "notes": ["Two nearby atoms of unlike elements, from among Cr and Ir, were exchanged in an antiferromagnetic supercell of 64 atoms that repeats every 9.4 Å, and all atoms were relaxed in the fixed cell.", "The values leave out spin–orbit coupling.", "The remaining notes are on the crystal's structure and ground state.", "A real form can lie above another if it is made at high pressure or temperature. DFT can also misrank two forms, as r²SCAN puts rutile above anatase, and hcp Co above bcc.", "r²SCAN puts the magnetic metals Cr, Fe and Co too low in energy beside many of their compounds, so one that has been made can seem unstable, most of all where that element is among its competing phases.", "r²SCAN can give a metal moments that are too large, or that the real one lacks, and can choose the wrong order."], "caution": "The crystal's structure or ground state is in some doubt; see the notes after the results.", "values": {"energy_to_exchange_two_nearby_atoms_eV": 0.94}, "structure": {"cell": {"a": 4.716}, "sites": [["Cr", "6c", 0.25, 0, 0.5], ["Ir", "2a", 0, 0, 0]], "relaxed_in": "r²SCAN", "starting_structure": "a measured one from the Crystallography Open Database"}, "ground_state": {"method": "r²SCAN", "program": "dft", "energy_above_hull_meV_per_atom": 89, "magnetic_order": "antiferromagnetic"}, "notes_on_the_results": {"notes": ["The cheapest pair is Cr–Ir (2.62 Å), whose exchange takes 0.94 eV.", "The mean distance to the atoms that were nearest to each site goes from 2.49 to 2.52 Å with Ir on Cr's site (3 Cr and 1 Ir, which end at 2.40 to 2.67 Å) and from 2.64 to 2.63 Å with Cr on Ir's site (1 Ir and 11 Cr, which end at 2.54 to 2.70 Å).", "The exchanged atoms' moments: Cr +2.5 μB, against +2.0 on its own site. Each is counted in a sphere whose size follows the atom's shortest bond, so part of a change can come from that. It has a net moment of 1.63 μB.", "A learned potential (PET-OMat) gave DFT its first guesses, and found no other low minimum by pushing the atoms around this pair, leaving aside any in which it goes back. Also relaxed: Cr–Ir (2.65 Å), 0.21 eV higher. That comparison is only on the relaxation's coarser k-points.", "The remaining notes are on the crystal's structure and ground state.", "Another structure of this formula, one built by analogy with a form of Mn₃Ir, in space group Cmcm, lies 7 meV per atom below the crystal.", "In its magnetic order, a distortion strains the crystal by up to 1.2%, which is averaged out in the structure that is given."]}, "run_times": {"this_property": ["The learned potential PET-OMat, relaxations of a supercell with an antisite pair (64 atoms, 2 defect positions): 21 s on 16 vCPUs (AMD EPYC).", "r²SCAN relaxation in a fixed cell, 3 runs (64 atoms, 3×3×3 k-mesh, spin-polarised): from 4.4 min (4 steps) to 5.3 min (5 steps) on 16 vCPUs (AMD EPYC), summing to 15 min.", "r²SCAN single point, 7 runs (spin-polarised): from 22 s (8 atoms, 1,568 k-points) to 3.9 min (64 atoms, 3×3×3 k-mesh) on 16 vCPUs (AMD EPYC), summing to 20 min.", "r²SCAN single point (8 atoms, 6×6×6 k-mesh, spin-polarised): 17 s on 4 vCPUs (AMD EPYC).", "r²SCAN single point (64 atoms, 196 k-points, spin-polarised): 13 min on 32 vCPUs (AMD EPYC).", "Together these used 16 vCPU-hours.", "Its runs, timed or not, include those on the perfect crystal."]}}